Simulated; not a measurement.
{"formula": "Ce3CmV4O16", "space_group": "C222", "property": "refractive index and optical absorption", "method": {"name": "r²SCAN+U by independent particles, moved to HSE06's gap, without excitons, local fields, phonons or spin–orbit coupling", "program": "dft", "known_error": "We have no test on magnets, and in our tests on 54 other crystals with direct gaps over 1.2 eV, it missed the refractive index measured below the gap by 3% on average."}, "notes": ["Spin–orbit coupling, which is left out, splits a partly filled f shell, and may change the gap and this spectrum markedly.", "The onsets share the error of HSE06's gap. We have no test on such magnets, and in our tests on four magnetic dioxides of actinides HSE06 missed the measured gap by 0.3 eV on average.", "The remaining notes are on the crystal's structure and ground state.", "Nearly all the compounds of Cm from which the hull is built are copies of like elements' compounds, so a missing competing phase is likelier than usual.", "In our tests on UO₂, CeO₂ and CeF₃, the gap in r²SCAN+U was about 1 to 3 eV too narrow (against the measured gaps in Chen and Kaltsoyannis, J. Phys. Chem. C 126, 11426, 2022; Lukens et al., Chemical Science, 2023; and Itoh et al., Journal of Luminescence, 2009).", "r²SCAN+U can choose the wrong magnetic order, or give one to a crystal that really has none."], "caution": "The crystal's structure or ground state is in some doubt; see the notes after the results.", "values": {"refractive_index_at_long_wavelengths": 2.04, "electronic_permittivity": 4.18, "refractive_index_at_589_nm": 2.14, "refractive_index_at_589_nm_by_polarisation": {"along a": 2.37, "along b": 2.03, "along c": 2.03}, "birefringence_at_long_wavelengths": 0.242, "birefringence_at_589_nm": 0.345, "abbe_number": null, "onset_of_direct_absorption_at_1_per_μm_eV": 1.95, "onset_above_band_gap_eV": 0.0, "onset_of_direct_absorption_at_10_per_μm_eV": 5.31, "direct_absorption_at_589_nm_per_μm": 3.3, "efficiency_of_an_ideal_solar_cell_0.5_μm_thick_by_direct_absorption_percent": 21.3}, "structure": {"cell": {"a": 6.487, "b": 10.419, "c": 10.426}, "sites": [["Ce", "2a", 0, 0, 0], ["Ce", "4k", 0.25, 0.25, 0.2513], ["Cm", "2c", 0.5, 0, 0.5], ["V", "2b", 0, 0.5, 0], ["V", "2d", 0, 0, 0.5], ["V", "4k", 0.25, 0.25, 0.7469], ["O", "8l", 0.0829, 0.3407, 0.6575], ["O", "8l", 0.0817, 0.161, 0.837], ["O", "8l", 0.1685, 0.4106, 0.0892], ["O", "8l", 0.1694, 0.089, 0.4109]], "relaxed_in": "r²SCAN+U (U = 1 eV on Ce and 1 eV on V)", "starting_structure": "a guess, made by putting other elements into another crystal's structure, with its cell estimated from like compounds, by learned potentials and a fit to DFT's volumes"}, "ground_state": {"method": "r²SCAN+U", "program": "dft", "energy_above_hull_meV_per_atom": 1, "magnetic_order": "ferromagnetic", "kind_of_order_is_decided_in_this_method": false}, "notes_on_the_results": {"notes": ["Every transition is moved up by 1.60 eV, which makes the least direct gap 1.95 eV, as in HSE06. That is also its band gap. The calculated cell is nearly 2 copies of a smaller one, whose bands it folds together, so the least direct gap here may be an indirect gap of that smaller cell.", "The transition across r²SCAN+U's least direct gap, at Γ in this cell's folded zone, is weak: its Kane energy 2|p|²/m is 0.09 eV, as a mean over polarisations (0.26 along a, 0.00 along b and 0.00 along c). No transition at that point up to 3.0 eV higher has a mean Kane energy of 1 eV.", "Some polarisation reaches 1 per μm at 1.95 eV, and at 2.46 eV all of them do, a spread of 0.51 eV. By axis, it is first reached at 1.95 eV along a, 2.46 eV along b and 2.45 eV along c.", "Up to 9 eV, the mean ε₂, smoothed by 0.1 eV, has peaks of 0.72 at 2.9 eV, 1.4 at 5.4 eV, 5.2 at 6.1 eV and 4.5 at 6.9 eV.", "Light of 589 nm lies above the direct gap, so the index there is the real part of a complex one, which we haven't tested and which can change fast with the wavelength. The mean index doesn't rise from 656 nm to 486, where it is 2.19 and 2.09, so it has no Abbe number.", "Sunlight (AM1.5G) offers 15.8 mA/cm² above the band gap of 1.95 eV, of which a film 500 nm thick on a mirror, with no reflection at its front, absorbs 14.1. With only the radiative loss of a perfect absorber with that gap, a film's efficiency would be 21.3%. That is as uncertain as the absorption near the edge.", "The shift exceeds the gap that it corrects, so the strength of the absorption near the edge is uncertain. Where that absorption is strong, the index is uncertain too, even at long wavelengths. In a magnet one shift for all transitions is crude, and those within an ion's own shell, which colour many such crystals, are missing. With Cm, spin–orbit coupling could lower the edge by anything from almost nothing to about 1.2 eV, and no value from this spectrum is corrected for that. If p, d or f levels of Cm form a band edge, spin–orbit coupling mixes them, which can brighten a weak or forbidden transition, though not one that parity forbids, and can shrink the spread between polarisations. r²SCAN+U misplaces the f levels of Ce and Cm, so the transitions from or to them are unreliable.", "The remaining notes are on the crystal's structure and ground state.", "The magnetic order is undecided, since the lowest states are too close to rank with confidence.", "The gap depends on the order: in r²SCAN+U and on the same k-points, another state, with opposed spins and no net moment, has a gap that is 0.08 eV wider."]}, "run_times": {"this_property": ["HSE06 single point with band energies (24 atoms, 24 k-points, bands at 3 k-points, spin-polarised): 20 min on 16 vCPUs (Intel Xeon).", "r²SCAN+U single point with independent-particle optics, 2 runs (24 atoms, 120 k-points, spin-polarised): 3.8 min (1 k-point for the optics, 96 empty bands) and 54 min (143 empty bands, k·p interpolation between the k-points) on 16 vCPUs (Intel Xeon).", "Together these used 21 vCPU-hours."]}}